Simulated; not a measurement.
{"formula": "Sr2CuAg3Sn4", "space_group": "P-4m2", "property": "orbital make-up of the electronic states", "method": {"name": "r²SCAN, with Löwdin's projections of the states", "program": "our DFT code", "known_error": "In our tests on 61 crystals, our DFT code and VASP agreed within 0.05 eV on a centre and 1 point on a share nine times in ten, but another choice of orbitals often changes a share by 10 to 60% of itself, and typically moves a centre by 0.1 eV, or by 0.3 for an early metal's d and 0.7 for a metal's p."}, "notes": ["Our DFT code projects the states on free atoms' orbitals, made orthogonal by Löwdin's method, and our own script averages over energy, so counts and shares are approximate.", "A shell's centre is the mean energy of the middle 80% of its filled states, over all its element's atoms, and its marks are the means around their 10% and 90% points. Its count includes its share of the bonds, so a formally empty shell has one too.", "Energies are from the Fermi level, and states are counted down to −12 eV, or −17 for Sn 5s and Sn 5p. A shell may have gaps between its marks, so its centre is a mean and needn't be a level. Weight in a distant band can pull a mark far out, and the centre too.", "Densities of states are of both spins, and are converged to about 5%, except beside narrow peaks and in dips. Those at the Fermi level are averaged over about 0.1 eV, so beside a steep edge they take in its tail.", "The rest of the states lies in shells that aren't named, such as most elements' outer s, or in no orbital, as between the atoms. Most metals' empty p shells aren't projected on, so their neighbours' counts and shares take in part of that weight.", "The empty d shell of Sr is projected on for the shares, and not for the counts.", "The d shell of Sr is wide enough to take in part of the neighbours' states, so its weight at the Fermi level can be too high.", "These states are calculated without spin–orbit coupling, which would split Sn 5p."], "values": {"filled_shells": {"Cu 3d": {"electrons_per_atom": 9.8, "centre_eV": -2.87, "lower_mark_eV": -3.3, "upper_mark_eV": -2.1}, "Ag 4d": {"electrons_per_atom": 9.8, "centre_eV": -5.28, "lower_mark_eV": -5.9, "upper_mark_eV": -4.3}, "Sn 5s": {"electrons_per_atom": 1.6, "centre_eV": -7.3, "lower_mark_eV": -9.3, "upper_mark_eV": -2.4}, "Sn 5p": {"electrons_per_atom": 3.3, "centre_eV": -2.49, "lower_mark_eV": -5.9, "upper_mark_eV": -0.4}}, "states_at_the_fermi_level_per_eV_per_atom": 0.39, "mean_states_per_eV_per_atom_in_ranges_from_the_fermi_level": {"−1.5 to 0 eV": 0.48, "−0.3 to 0 eV": 0.45, "0 to 0.3 eV": 0.38, "0 to 1.5 eV": 0.29}, "shares_at_the_fermi_level_percent": {"Sn 5p": 56, "Sr 4d": 19, "Sn 5s": 6, "Ag 4d": 6, "Cu 3d": 4, "the rest": 9}, "states_at_the_fermi_level_per_eV_per_atom_of_its_element": {"Sr 4d": 0.36, "Cu 3d": 0.15, "Ag 4d": 0.071, "Sn 5s": 0.062, "Sn 5p": 0.55}}, "structure": {"cell": {"a": 4.645, "c": 11.491}, "sites": [["Sr", "2g", 0, 0.5, 0.2369], ["Cu", "1a", 0, 0, 0], ["Ag", "1b", 0.5, 0.5, 0], ["Ag", "2g", 0, 0.5, 0.6432], ["Sn", "1c", 0.5, 0.5, 0.5], ["Sn", "1d", 0, 0, 0.5], ["Sn", "2g", 0, 0.5, 0.8792]], "relaxed_in": "r²SCAN", "starting_structure": "a calculated one from the Alexandria database"}, "ground_state": {"method": "r²SCAN", "program": "our DFT code", "energy_above_hull_meV_per_atom": 39, "magnetic_order": "none"}, "notes_on_the_results": {"notes": ["Within 1.5 eV of the Fermi level the density of states, per eV and atom and averaged over about 0.1 eV, is highest (0.52) at −1.05 eV. Within 1.5 eV of the Fermi level it is lowest (0.17) at +1.05 eV."]}, "run_times": {"this_property": ["Our DFT code, r²SCAN single point with density of states, 2 runs (10 atoms, 192 k-points, 1,176-point k-mesh for the density of states): 37 to 38 s each on 16 vCPUs (AMD EPYC).", "Of these, the runs added for the analysis of the shells (methods run: r²SCAN) used 9.9 vCPU-minutes.", "Of these, the runs added for the analysis of the Fermi level (methods run: r²SCAN) used 10 vCPU-minutes.", "A calculation may also rest on runs that weren't added for it."]}}